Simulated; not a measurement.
{"formula": "InNbO4", "space_group": "P2/c", "property": "the thermal expansion, the Grüneisen parameter, and the volume and bulk modulus when warm", "method": {"name": "quasi-harmonic phonons, starting from the crystal as relaxed in r²SCAN", "program": "The DFT code; the learned potential PET-OMAD; the learned potential PET-MAD; the learned potential PET-OMat", "settings": {"functional": "PBEsol", "axes": false}, "run_in": "PBEsol", "by_quantity": ["bulk modulus: PBEsol, Reuss's bound at 300 K, on the crystal relaxed again in that", "Grüneisen parameter: PBEsol, quasi-harmonic to first order, at 300 K, on the crystal relaxed again in that", "heat capacity: PBEsol, quasi-harmonic to first order, at constant pressure, with the electrons' part, if any, at 300 K, on the crystal relaxed again in that", "linear thermal expansion: PBEsol, quasi-harmonic to first order, at 300 K, on the crystal relaxed again in that; a mean over directions", "mean linear thermal expansion: PBEsol, quasi-harmonic to first order, on the crystal relaxed again in that; a mean over directions"], "in_general": "Phonons at a few wavevectors are calculated with the crystal pulled and pushed, after relaxing it in the chosen functional. Grüneisen's relation gives the expansion, at the volume of 0 K. Further anharmonicity and magnetic disorder are left out. For 50 simple crystals at 300 K, PBEsol and r²SCAN were typically 5–10% off measurement, and one time in ten a quarter off (Adachi, 2009; Corruccini and Gniewek, 1961; others). The DFT code gives the forces and stresses. Our own scripts take the compliance and the phonons by finite differences, and sum over the modes. Learned potentials, on structures that they relaxed, usually guide the choice of wavevectors and swelling.", "caveats": ["Learned potentials only chose its wavevectors and screened its stability.", "This first-order formula was chosen here over the full quasi-harmonic one because it matched measured expansions better, and this crystal may have been among those compared."]}, "caution": "Some of these results are doubtful; see the notes after them.", "values": {"mean_linear_thermal_expansion_at_300_K_by_PBEsol_in_10⁻⁶/K": 4.6, "mean_linear_thermal_expansion_from_300_to_1000_K_by_PBEsol_in_10⁻⁶/K": 5.8, "mean_Grüneisen_parameter_at_300_K_by_PBEsol": 0.89, "thermal_pressure_coefficient_at_300_K_by_PBEsol_in_MPa/K": 2.34, "Reuss_bulk_modulus_at_300_K_by_PBEsol_in_GPa": "169.4 (and 173.4 at 0 K without vibrations)", "heat_capacity_at_constant_pressure_at_300_K_by_PBEsol_in_J/(K·mol_of_atoms)": 19.3, "volume_at_300_K_with_vibrations_by_PBEsol_in_Å³_per_atom": "12.14 (and 12.05 without them)", "mean_linear_thermal_expansion_at_300_K_in_the_full_quasi-harmonic_approximation_by_PBEsol_in_10⁻⁶/K": 4.6, "share_of_the_positive_part_of_the_expansion_at_300_K_that_modes_with_a_negative_Grüneisen_parameter_cancel_by_PBEsol_in_%": 3}, "structure": {"cell": {"a": 4.858, "b": 5.798, "c": 5.153, "beta": 91.02}, "sites": [["In", "2e", 0, 0.1811, 0.25], ["Nb", "2f", 0.5, 0.6782, 0.25], ["O", "4g", 0.2403, 0.1188, 0.5985], ["O", "4g", 0.2851, 0.3974, 0.0615]], "relaxed_in": "r²SCAN", "starting_structure": "a measured one from the Crystallography Open Database"}, "notes_on_the_results": {"notes": ["Thermal expansion, quasi-harmonic to first order, in the DFT code with PBEsol, after relaxing the crystal again in that method, to 12.05 Å³ per atom. The phonons are frozen waves at 2 special wavevectors, in supercells of up to 48 atoms, with the crystal pulled and pushed by up to 0.8%. As a check, a set that samples the zone more coarsely (2 special wavevectors, in supercells of up to 24 atoms) gives a mean coefficient of 4.6 × 10⁻⁶/K and a mean Grüneisen parameter of 0.88. Both sets were chosen by the learned potentials PET-OMAD and PET-MAD, which give 4.3 and 4.8 × 10⁻⁶/K for the mean coefficient, on structures that the potentials relaxed and DFT didn't.", "At 300 K the mean linear coefficient is 4.6 × 10⁻⁶/K. The mean coefficient is 1.3 at 100 K, 3.3 at 200 K, 5.3 at 400 K, 5.7 at 500 K, 6.1 at 700 K, 6.3 at 1000 K and 6.4 at 1300 K, and averages 5.8 from 300 to 1000 K. The modes and the stiffness are kept as at 0 K, so a real crystal's coefficient usually rises further when hot.", "At 300 K the coefficient is the mean Grüneisen parameter, 0.89, times the heat capacity, 2.63 J/(K cm³), over three times the bulk modulus, 170.4 GPa by Reuss's bound, all at the volume that zero-point motion gives at 0 K. The first two multiply to the thermal pressure coefficient, by which the pressure rises at fixed volume: 2.34 MPa/K. The full quasi-harmonic approximation, which lets the crystal soften as it swells and here, as a simplification, takes each frequency as a straight line in the strain, gives 4.6 × 10⁻⁶/K, and in insulators tends to overshoot.", "The lowest third of the modes, at 150 cm⁻¹ on average and with 43% of their kinetic energy on In, have a Grüneisen parameter of 0.56, and add 1.2 × 10⁻⁶/K to the mean coefficient. For the middle third (320 cm⁻¹, 78% on O) those are 0.85 and 1.6, and for the highest (593 cm⁻¹, 93% on O) 1.53 and 1.8. In the coarser set of wavevectors the parameters differ from these by up to 0.06, and the frequencies by up to 2%. Modes with a negative Grüneisen parameter cancel 3% of what the rest adds. In the coarser set that share is 9%.", "Zero-point motion changes the static crystal's volume by +0.60%, and warming to 300 K by a further +0.21%, which makes 12.14 Å³ per atom. That takes the bulk modulus from the static crystal's 173.4 GPa to 169.4. The heat capacity at 300 K is 19.2 J/(K·mol of atoms) at constant volume, and 19.3 at constant pressure.", "The calculated modes' frequencies follow, in cm⁻¹ at the volume of 0 K, with each one's Grüneisen parameter under an even pressure in brackets. At q = (0, 1/4, 1/4), which stands for 50.0% of the zone: 65 (0.70), 75 (0.65), 108 (0.83), 118 (0.47), 135 (1.13), 143 (1.54), 146 (−0.26), 168 (0.93), 183 (0.92), 190 (−0.61), 219 (1.19), 222 (0.44), 241 (0.27), 243 (0.22), 275 (0.30), 292 (0.44), 298 (0.44), 305 (0.78), 315 (0.63), 346 (0.48), 351 (1.06), 376 (1.83), 390 (1.52), 427 (1.64), 444 (1.98), 456 (1.48), 486 (1.36), 490 (1.85), 537 (1.77), 570 (1.69), 612 (1.68), 622 (1.55), 676 (1.39), 695 (1.14), 771 (1.05), 779 (1.11). At q = (1/2, 1/4, −1/4), which stands for 50.0% of the zone: 87 (0.30), 90 (−0.23), 111 (1.01), 116 (0.83), 128 (0.69), 135 (0.86), 154 (0.66), 175 (0.44), 191 (0.49), 204 (−0.59), 218 (0.54), 224 (0.55), 241 (0.55), 247 (0.76), 263 (−0.04), 281 (0.86), 283 (0.22), 307 (0.59), 317 (1.19), 327 (0.69), 366 (1.26), 377 (1.75), 397 (1.99), 416 (1.74), 439 (1.55), 455 (1.56), 461 (1.81), 493 (1.30), 544 (1.79), 557 (1.74), 598 (1.51), 614 (1.52), 656 (1.42), 736 (1.07), 764 (1.13), 777 (1.15). Here q is in the reciprocal axes of the conventional cell.", "In DFT the crystal is stable at the wavevectors that were calculated, near the volume that zero-point motion gives it, and hasn't been tested elsewhere. It is stable throughout the zone in the learned potentials PET-OMAD, PET-MAD and PET-OMat, on structures that the potentials relaxed and DFT didn't. Left out are defects, melting and other changes of phase, and any anharmonicity beyond the modes' shift with strain."]}, "run_times": {"this_calculation": ["PBEsol single point, 66 runs: from 4 s (12 atoms, 72 k-points) to 23 s (24 atoms, 54 k-points) on 4 vCPUs (AMD EPYC), summing to 13 min.", "PBEsol single point, 72 runs (48 atoms): from 12 s to 50 s (both of those: 30 k-points) on 16 vCPUs, summing to 23 min.", "PBEsol relaxation (12 atoms, 72 k-points, 6 steps): 7 s on 4 vCPUs (AMD EPYC).", "The learned potential PET-OMAD, relaxation, and quasi-harmonic phonons in supercells (12-atom unit cell): 76 s on 4 vCPUs (AMD EPYC).", "The learned potential PET-MAD, relaxation, and quasi-harmonic phonons in supercells (12-atom unit cell): 1.9 min on 4 vCPUs (AMD EPYC).", "The learned potential PET-OMat, relaxation, and quasi-harmonic phonons in supercells (12-atom unit cell): 79 s on 4 vCPUs (AMD EPYC).", "Together these used 7.3 vCPU-hours."]}}